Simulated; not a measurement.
{"formula": "Rb2K(CO3)2", "space_group": "C2/m", "property": "band gap", "method": {"name": "HSE06, without phonons or spin–orbit coupling", "program": "dft", "known_error": "We have no test on such magnets, and in our tests on 44 magnetic insulators of 3d metals HSE06 missed the measured gap by 0.7 eV on average."}, "notes": ["The least direct gap is taken within one spin.", "Coordinates of k are in the reciprocal axes of the conventional cell.", "The remaining notes are on the crystal's structure and ground state.", "r²SCAN can give a metal moments that are too large, or that the real one lacks, and can choose the wrong order."], "caution": "The crystal's structure or ground state is in some doubt; see the notes after the results.", "values": {"band_gap_eV": 0.11, "gap_type": "indirect", "valence_top_at": "Γ", "conduction_bottom_at": "zone-boundary point k = (0.5, 0.5, −0.5)", "least_direct_gap_eV": 0.25, "least_direct_gap_at": "Γ", "sizes_of_the_largest_moments_within_atomic_spheres_μB": {"O": 0.12}}, "structure": {"cell": {"a": 10.386, "b": 5.725, "c": 7.289, "beta": 121.59}, "sites": [["Rb", "4i", 0.2032, 0, 0.6797], ["K", "2a", 0, 0, 0], ["C", "4i", 0.4474, 0, 0.252], ["O", "4i", 0.3053, 0, 0.1769], ["O", "8j", 0.0188, 0.3064, 0.288]], "relaxed_in": "r²SCAN", "starting_structure": "a calculated one from the Alexandria database"}, "ground_state": {"method": "r²SCAN", "program": "dft", "energy_above_hull_meV_per_atom": 21, "band_gap_eV": 0.0, "magnetic_order": "ferromagnetic", "kind_of_order_is_decided_in_this_method": false}, "notes_on_the_results": {"notes": ["Both edges belong to the minority spin.", "The remaining notes are on the crystal's structure and ground state.", "The magnetic order is undecided, since a rougher run with opposed spins, which are slight within the atomic spheres, ended near or below parallel spins and wasn't followed up.", "The ground state's Fermi level lies about 0.1 eV above a gap of about 0.6 eV, with 1 electron between them for every 11 atoms, and about 0.1 eV below a gap of about 4.8 eV, with 1 hole between them for every 11 atoms. The crystal's carriers and moments are those of holes in its anions' p bands. A functional without exact exchange spreads such holes too far, and so can a hybrid on the same symmetric structure. A real crystal would probably trap them, on single anions or in bonds between two, and not be a magnetic metal."]}, "run_times": {"this_property": ["HSE06 single point with band energies, 2 runs (11 atoms, 100 k-points, spin-polarised): 31 s (bands at 4 k-points) and 35 s (bands at 5 k-points) on 16 vCPUs (Intel Xeon)."]}}